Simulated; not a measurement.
{"series": "Guests making the same hops into vacancies of amorphous W₂C, in which only the guest changes", "guest": "Sn", "host": "amorphous W₂C", "what": "One Sn atom on a site of W, hopping into a vacancy of that site's element beside it. A real glass needn't diffuse by vacancies, which can close up, above all when it's warm.", "method": "Plane-wave PAW DFT in our DFT code, in neutral cells at the host's own lattice, with a Gaussian smearing of 0.1 eV and no vibrational terms. r²SCAN relaxed the atoms to about 0.025 eV/Å, and ran climbing-image elastic bands to 0.06, at the one k-point (¼, ¼, ¼) and without the program's default test that a top has only one unstable direction. Its energies are single points with a search for lower electronic states, on a shifted 2×2×2 mesh, with a smooth cutoff centred on 510 eV, and are extrapolated to no smearing. PBEsol and RPBE have the same structures, scaled to the host's volume in that functional, with no relaxation or search of their own, so a very low barrier can come out negative. They start from r²SCAN's state, or for a foreign guest from V to Ni afresh, with a moment on it.", "search": "The learned potential PET-MAD-S 1.6 tried 24 random vacancies, each with up to three of its nearest like atoms. 24 stayed open at both ends of a hop with a barrier, and each took its easiest such hop. r²SCAN ran 12 of them for the host's own atom, and these are among those that it confirmed. So they aren't a fair sample of all its sites, and probably favour that atom over a guest. A guest starts from that atom's band. The potential also relaxed three bowed paths for it, and r²SCAN ran the lowest that went another way, if that was about as low. Other neighbours' hops, and the vacancy's way back round the guest, weren't tried.", "definitions": "The substitution energy is that of exchanging a host atom for the guest, with both elements as reservoirs. It and the binding count from any lower state to which the host relaxed once its atom was put back (host_settled_by_eV). A vacancy's formation energy is against its own element too. The binding is positive where the guest makes the vacancy cheaper to form. The barrier is the path's top over its start. The activation over the host's own atom is the guest's barrier, less that atom's on the same hop and less the binding. An element's reference is its crystal, relaxed in each functional: white (β) Sn; body-centred cubic W. A rate is (kT/h) exp(−barrier/kT), with that prefactor assumed, for a guest that is already at the start. It ignores the hop back, and so is no rate of diffusion. Neighbours lie within 0.45 Å of the sum of the two covalent radii. Charges and volumes are Bader's, and are null where the program warned of unstable basins at or beside the guest, and for Be, whose charges proved erratic. Moments are Hirshfeld's, and in a host that is otherwise no magnet a small one on the cell alone may be an artefact. atoms_near lists those within 3.6 Å of the guest, by their x, y and z from it in Å. band is at the one k-point, and gives each image's distance of the guest from its start in Å, and its energy in eV. Of the other bands, an unfinished one was usually stopped as too high, so its top is no saddle, and one to no well ends under 0.05 eV below its top. band's_warnings are the program's own codes. estimated_change_at_a_relaxed_volume_eV comes from the pressures and the bulk modulus, and isn't included in any value.", "lab_check": "This sort of host hasn't been checked. In metallic glasses, changes between guests in the main method's mean activation over the host's own atom missed those in measured activation energies of diffusion by 105% of their size.", "known_errors": "Sites differ, and one guest's barriers in one host scatter by a median 60% of their mean. A missed path leaves a barrier too high. Twice as many bowed paths from another seed moved 48 barriers by a mean of 0.000 eV (0.0% of their mean size). Going from the one k-point to the mesh moved 1309 barriers of voids and vacancies by a mean of 0.05 eV (5% of their mean size), and a 3×3×3 mesh then moved 16 voids' barriers by a mean of 0.02 eV (1% of their mean size). VASP's r²SCAN, on the same structures, differed from 23 barriers by a mean of 0.005 eV (0.5% of their mean size). The test of a top's order left 13 voids' barriers unchanged, 12 of them in metallic glasses. Three more, in trial cells of nitrides, gave no comparison, as the repeat found a lower start. No larger cell was tried.", "the_host": {"cells": "3 periodic cells with no surface, chosen from four or five for a low energy and no strong Bragg peak, though so small a cell can be partly ordered or demixed. Learned potentials quenched them from the melt (NEP89, under 1 GPa, at about 200 and 800 K/ps). The learned PET-MAD-S 1.6 annealed each briefly and kept whichever of 510 or more local disturbances, swaps of unlike atoms among them, lowered it, and r²SCAN relaxed it to about zero stress. Such a glass can still settle further, and a deposited film can be more porous, less pure or crystalline.", "atoms_in_a_cell": {"C": 36, "W": 72}, "in_r²SCAN_without_spin": {"density_g_cm3": 16.52, "one_cell's_rough_bulk_modulus_GPa": 310, "states_at_the_Fermi_level_per_eV_and_atom": 0.44, "mean_Bader_charges_e": {"C": -1.6, "W": 0.8}}}, "over_the_hops": {"on_W_sites": {"substitution_energy_eV": {"count": 4, "mean": {"r²SCAN": 1.92, "PBEsol": 1.97, "RPBE": 1.96}, "r²SCAN's_range": [1.58, 2.36], "r²SCAN's_standard_error": 0.18, "methods'_agreement_beyond_0.05_eV": {"on_each_member's_sign": {"agree": 4, "disagree": 0}, "on_each_pair's_order": {"agree": 5, "disagree": 0, "too_close_to_tell": 1}}}, "binding_to_the_vacancy_eV": {"count": 1, "mean": {"r²SCAN": -0.64, "PBEsol": -0.51, "RPBE": -0.5}, "methods'_agreement_beyond_0.05_eV": {"on_each_member's_sign": {"agree": 1, "disagree": 0}}}, "barrier_eV": {"count": 1, "mean": {"r²SCAN": 0.75, "PBEsol": 0.61, "RPBE": 0.68}, "methods'_agreement_beyond_0.05_eV": {"on_each_member's_sign": {"agree": 1, "disagree": 0}}}, "activation_over_the_host's_own_atom_eV": {"count": 1, "mean": {"r²SCAN": 0.36, "PBEsol": 0.17, "RPBE": 0.2}, "methods'_agreement_beyond_0.05_eV": {"on_each_member's_sign": {"agree": 1, "disagree": 0}}}}}, "hops": [{"hop": 1, "cell": 2, "between_sites_of": "W", "no_barrier": "From both sites the guest relaxed to within 1 Å of one place, so it makes no hop between them.", "left_the_site": "With no vacancy beside it, the guest slid 1.1 Å off the site.", "no_binding": "The guest's places with and without the vacancy are 1.2 Å apart, so the difference between two sites might count as binding.", "doubts": ["At the start, the guest lies over 1 Å from its place in the hop of the host's own atom."], "substitution_energy_eV": {"r²SCAN": 1.68, "PBEsol": 1.78, "RPBE": 1.63}, "barrier_of_the_host's_own_atom_eV": {"r²SCAN": 1.32, "PBEsol": 1.24, "RPBE": 1.26}, "vacancy's_formation_energy_with_no_guest_eV": {"r²SCAN": 1.78, "PBEsol": 2.27, "RPBE": 1.76}, "in_r²SCAN": {"with_no_vacancy": {"distance_from_the_site_Å": 1.1, "neighbours": {"C": {"count": 1, "shortest_Å": 2.52, "mean_Å": 2.52}, "W": {"count": 10, "shortest_Å": 2.73, "mean_Å": 3.06}}, "charge_e": 0.43, "volume_Å³": 17.9, "moment_μB": 0.0}, "at_the_start": {"neighbours": {"C": {"count": 1, "shortest_Å": 2.36, "mean_Å": 2.36}, "W": {"count": 7, "shortest_Å": 2.85, "mean_Å": 3.01}}, "charge_e": 0.56, "volume_Å³": 19.7, "moment_μB": 0.0, "atoms_near": "C -0.56 1.84 -1.37; C 0.30 1.38 2.46; W -0.77 -2.10 1.77; W -2.44 -1.47 -0.51; W 1.44 2.32 -1.08; W 1.20 -0.66 2.62; C -0.85 -2.87 -0.06; W 2.22 1.58 1.40; W -2.40 0.90 -1.77; C 2.43 -1.39 -1.55; W 1.32 -2.93 -0.28; C 3.04 -0.30 1.41"}}}, {"hop": 2, "cell": 2, "between_sites_of": "W", "barrier_eV": {"r²SCAN": 0.75, "PBEsol": 0.61, "RPBE": 0.68}, "end_over_start_eV": {"r²SCAN": -0.52, "PBEsol": -0.46, "RPBE": -0.39}, "substitution_energy_eV": {"r²SCAN": 2.04, "PBEsol": 2.12, "RPBE": 2.1}, "binding_to_the_vacancy_eV": {"r²SCAN": -0.64, "PBEsol": -0.51, "RPBE": -0.5}, "activation_over_the_host's_own_atom_eV": {"r²SCAN": 0.36, "PBEsol": 0.17, "RPBE": 0.2}, "barrier_of_the_host's_own_atom_eV": {"r²SCAN": 1.02, "PBEsol": 0.95, "RPBE": 0.97}, "vacancy's_formation_energy_with_no_guest_eV": {"r²SCAN": -0.14, "PBEsol": 0.26, "RPBE": -0.09}, "log10_of_the_hop's_rate_per_s": {"100 °C": {"r²SCAN": 2.8, "PBEsol": 4.6, "RPBE": 3.8, "spread": 1.8}, "400 °C": {"r²SCAN": 7.5, "PBEsol": 8.6, "RPBE": 8.1, "spread": 1.1}}, "in_r²SCAN": {"with_no_vacancy": {"distance_from_the_site_Å": 0.5, "neighbours": {"C": {"count": 1, "shortest_Å": 2.52, "mean_Å": 2.52}, "W": {"count": 10, "shortest_Å": 2.63, "mean_Å": 2.85}}, "charge_e": 0.04, "volume_Å³": 16.1, "moment_μB": 0.0}, "at_the_start": {"neighbours": {"C": {"count": 2, "shortest_Å": 2.39, "mean_Å": 2.49}, "W": {"count": 9, "shortest_Å": 2.64, "mean_Å": 2.91}}, "charge_e": 0.35, "volume_Å³": 16.8, "moment_μB": 0.0, "atoms_near": "C 2.36 0.36 0.10; C -2.26 -1.14 -0.55; W 1.07 -0.74 2.30; C 0.82 -1.23 -2.25; C -0.42 -2.18 1.62; W 1.85 0.64 -1.95; W -0.47 2.54 -1.07; W -1.16 -0.46 -2.51; W -1.15 1.77 1.97; W -2.75 0.84 -0.41; W -2.34 -1.19 1.63; W 1.83 2.45 0.63; W -1.08 -2.93 -0.31; C -0.07 3.27 1.01"}, "at_the_top": {"neighbours": {"C": {"count": 3, "shortest_Å": 2.2, "mean_Å": 2.36}, "W": {"count": 6, "shortest_Å": 2.61, "mean_Å": 2.94}}, "charge_e": 0.89, "volume_Å³": 16.0, "moment_μB": 0.0, "atoms_near": "C 0.39 -0.21 -2.15; C 1.87 1.36 0.36; C -0.82 -1.22 2.07; W 0.50 0.54 2.50; C -2.60 -0.22 -0.33; W -1.50 -2.24 0.08; W 1.37 1.68 -1.71; W -1.60 0.62 -2.34; W -2.70 -0.27 1.82; W 0.79 -2.69 1.92; W -0.51 -2.11 -2.72; W 2.26 -1.18 -2.38; W -3.08 1.78 -0.17"}, "moving_most_across_the_top": "the guest", "at_the_end": {"neighbours": {"C": {"count": 2, "shortest_Å": 2.26, "mean_Å": 2.3}, "W": {"count": 8, "shortest_Å": 2.76, "mean_Å": 2.89}}, "charge_e": 0.48, "volume_Å³": 16.7, "moment_μB": 0.0}, "jump_Å": 2.37, "neighbours_left_behind": 7, "other_atoms_that_moved_over_1_Å": [], "band": [[0.0, 0.0], [0.3, 0.17], [0.7, 0.47], [1.1, 0.72], [1.5, 0.56], [1.8, 0.07], [2.1, -0.32], [2.3, -0.51], [2.4, -0.55]], "moved_with_spin": false, "rise_in_the_cell's_pressure_from_start_to_top_GPa": -0.4, "estimated_change_at_a_relaxed_volume_eV": {"barrier": 0.0}}}, {"hop": 3, "cell": 3, "between_sites_of": "W", "no_barrier": "From both sites the guest relaxed to within 1 Å of one place, so it makes no hop between them.", "no_binding": "The guest's places with and without the vacancy are 1.4 Å apart, so the difference between two sites might count as binding.", "substitution_energy_eV": {"r²SCAN": 1.58, "PBEsol": 1.54, "RPBE": 1.64}, "barrier_of_the_host's_own_atom_eV": {"r²SCAN": 0.36, "PBEsol": 0.34, "RPBE": 0.36}, "vacancy's_formation_energy_with_no_guest_eV": {"r²SCAN": 1.84, "PBEsol": 2.07, "RPBE": 1.82}, "in_r²SCAN": {"with_no_vacancy": {"distance_from_the_site_Å": 0.1, "neighbours": {"C": {"count": 2, "shortest_Å": 2.3, "mean_Å": 2.33}, "W": {"count": 10, "shortest_Å": 2.58, "mean_Å": 3.0}}, "charge_e": 0.49, "volume_Å³": 16.8, "moment_μB": 0.0}, "at_the_start": {"neighbours": {"C": {"count": 1, "shortest_Å": 2.59, "mean_Å": 2.59}, "W": {"count": 9, "shortest_Å": 2.97, "mean_Å": 3.13}}, "charge_e": 0.44, "volume_Å³": 19.9, "moment_μB": 0.0, "atoms_near": "C -1.70 1.85 0.63; C 2.29 0.80 1.49; C 0.01 -0.97 -2.79; W 2.83 0.76 -0.52; W 2.34 -1.30 1.45; W -2.06 -2.02 1.04; W -1.22 0.78 -2.72; W -3.05 0.44 -0.28; W -1.90 0.77 2.37; W 1.24 2.49 -1.48; C 1.78 -2.75 -0.05; W -0.13 -1.20 3.05; C -2.76 -1.62 -0.86; W -1.10 -2.50 -1.92; W -1.65 2.92 -1.12"}}}, {"hop": 4, "cell": 3, "between_sites_of": "W", "no_barrier": "From both sites the guest relaxed to within 1 Å of one place, so it makes no hop between them.", "no_binding": "The guest's places with and without the vacancy are 2.4 Å apart, so the difference between two sites would count as binding.", "doubts": ["At the start, the guest lies over 1 Å from its place in the hop of the host's own atom."], "substitution_energy_eV": {"r²SCAN": 2.36, "PBEsol": 2.46, "RPBE": 2.45}, "barrier_of_the_host's_own_atom_eV": {"r²SCAN": 0.66, "PBEsol": 0.6, "RPBE": 0.65}, "vacancy's_formation_energy_with_no_guest_eV": {"r²SCAN": 0.94, "PBEsol": 1.28, "RPBE": 0.91}, "in_r²SCAN": {"with_no_vacancy": {"distance_from_the_site_Å": 0.3, "neighbours": {"C": {"count": 2, "shortest_Å": 2.34, "mean_Å": 2.39}, "W": {"count": 11, "shortest_Å": 2.65, "mean_Å": 2.99}}, "charge_e": 0.6, "volume_Å³": 15.4, "moment_μB": 0.0}, "at_the_start": {"neighbours": {"C": {"count": 2, "shortest_Å": 2.17, "mean_Å": 2.22}, "W": {"count": 8, "shortest_Å": 2.71, "mean_Å": 2.98}}, "charge_e": 0.65, "volume_Å³": 17.3, "moment_μB": 0.0, "atoms_near": "C 0.87 -1.67 1.09; C -1.06 0.23 -1.99; W 1.86 1.94 0.36; W -0.86 1.89 1.78; W -2.14 -1.44 -0.99; W 1.31 -0.18 2.64; C 2.36 1.17 -1.52; W 0.50 1.60 -2.57; W 0.98 -2.95 -0.61; W -0.14 -1.40 -2.87; W -0.98 -2.54 1.73; C 1.19 1.94 2.38; C -1.13 -3.13 -0.33; W -2.25 1.94 -1.82"}}}], "run_times": ["r²SCAN relaxations and elastic bands in our DFT code, for a hop into a vacancy, 4 runs (107 atoms): 27 to 54 s each on one H200.", "searches for lower electronic states, and single points in r²SCAN, PBEsol and RPBE, in our DFT code, 7 runs (107 to 108 atoms): 27 to 97 s each on one H200.", "a search for paths on the learned potential PET-MAD-S 1.6, 4 runs (107 atoms): 53 to 585 s each on 4 vCPUs (AMD EPYC).", "r²SCAN relaxations and elastic bands in our DFT code, for a hop into a vacancy, 4 runs (107 atoms): 19 to 47 s each on one H100.", "searches for lower electronic states, and single points in r²SCAN, PBEsol and RPBE, in our DFT code, 8 runs (107 to 108 atoms): 28 to 77 s each on one H100.", "r²SCAN relaxations in our DFT code, of a guest on the host's site, 4 runs (108 atoms): 612 to 1,357 s each on 8 vCPUs (Intel Xeon).", "r²SCAN relaxation of an element's crystal in our DFT code, 2 runs (1 to 2 atoms): 9 to 33 s each on 8 vCPUs (AMD EPYC).", "PBEsol relaxation of an element's crystal in our DFT code, 2 runs (1 to 2 atoms): 7 to 26 s each on 8 vCPUs (AMD EPYC).", "RPBE relaxation of an element's crystal in our DFT code, 2 runs (1 to 2 atoms): 8 to 28 s each on 8 vCPUs (AMD EPYC)."]}